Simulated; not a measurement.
{"formula": "Mg2CdS3", "space_group": "Fdd2", "property": "band gap under pressure", "method": {"name": "r²SCAN, from cells of slightly less and more volume with the shape and atoms relaxed, at 0 K", "program": "dft", "known_error": "In our tests of r²SCAN on nine mostly stiff crystals without moments, the gap's dE/d ln V was on average 1.0 eV from the measured one and its dE/dP 7 meV per GPa, though a soft crystal's error per GPa can be many times that."}, "notes": ["The remaining notes are on the crystal's structure and ground state.", "The gap in r²SCAN is typically 20 to 30% too narrow, by our tests."], "structure": {"cell": {"a": 8.102, "b": 24.308, "c": 11.464}, "sites": [["Mg", "8a", 0, 0, 0], ["Mg", "8a", 0, 0, 0.4994], ["Mg", "16b", 0.0008, 0.166, 0.4989], ["Cd", "16b", 0.0007, 0.3319, 0.4992], ["S", "16b", 0.0003, 0.2464, 0.3703], ["S", "16b", 0.0077, 0.0814, 0.8751], ["S", "16b", 0.0073, 0.4171, 0.8775]], "relaxed_in": "r²SCAN", "starting_structure": "a calculated one from the Alexandria database"}, "values": {"gap_slope_with_pressure_meV_per_GPa": 65.5, "gap_slope_with_log_volume_eV": -3.92, "least_direct_gap_slope_with_log_volume_eV": -3.92, "hydrostatic_bulk_modulus_GPa": 59.9}, "ground_state": {"method": "r²SCAN", "program": "dft", "energy_above_hull_meV_per_atom": 21, "band_gap_eV": 3.08, "magnetic_order": "none"}, "notes_on_the_results": {"notes": ["With 2% less and more volume (steps of 0.02 in ln V), and the shape and atoms relaxed, the pressure changes by +1.25 and −1.15 GPa, which is a bulk modulus of 59.9 GPa. Each 1% of volume changes a by 0.33%, b by 0.33% and c by 0.33%.", "The r²SCAN gap changes by +78 meV when squeezed and by −78 meV when stretched, so dE/d ln V is −3.92 eV and dE/dP is 65.5 meV per GPa.", "The gap stays direct, so the least direct gap has nearly the same slope."]}, "run_times": {"this_property": ["r²SCAN relaxation in a fixed cell, 8 runs (24 atoms, 96 k-points): from 27 s (1 step) to 61 s (4 steps) on 16 vCPUs (AMD EPYC), summing to 5.7 min.", "r²SCAN single point with band energies, 3 runs (24 atoms, 25 k-points): from 15 s (bands at 22 k-points) to 17 s (bands at 17 k-points) on 16 vCPUs (AMD EPYC), summing to 48 s.", "Together these used 1.7 vCPU-hours."]}}